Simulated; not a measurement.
{"material": "amorphous SiO₂/largely crystalline HfO₂ with an oxide layer of 75% Pr and 25% Gd", "family": "dipole layers between amorphous silica and largely crystalline hafnia", "design": {"dopant": "Pr", "codopant": "Gd", "share": 25}, "added_cations_1e14_per_cm2": {"Gd": 1.81, "Pr": 5.44}, "method": "Learned potentials made this structure. NEP89 quenched the two films, and PET-MAD relaxed them, and then, with every mass set to 25 u, melted the middle of the stack at 5000 K, held it at 3200 K for 4.5 ps, cooled it to 1400 K in 9 ps and then to 100 K, and relaxed it. r²SCAN in VASP at 420 eV (PAW, Γ point, dipole correction) then relaxed it for up to 12 steps, towards 0.12 eV/Å. Atoms tagged 0 stayed where the potentials put them, and those tagged 2 moved as one body. A threshold shift is the vacuum step of a blank, which is the same stack with a layer of HfO₂, less this stack's. The learned potential is poor for open 4f shells, so it melted Y in place of Gd, and only the DFT relaxation tells the two apart. There Gd is trivalent, with its 4f electrons held in the core, so their levels are left out of the gap. The learned potential is poor for open 4f shells, so it melted La in place of Pr, and only the DFT relaxation tells the two apart. There Pr is trivalent, with its 4f electrons held in the core, so their levels are left out of the gap. Our DFT code has no PAW file of Eu, Gd or Yb with 4f in the core, so VASP calculated these cells. The undoped ones are our DFT code's.", "check_against_measurements": "This method missed its check: for six elements, differences between mean shifts were 0.32 V off, where 0.25 was allowed and predicting no change gives 0.44. That supports a large change's direction, and not its size. The other quantities are unchecked. Measured with Gd alone, in other stacks: about −0.35 V from a cap of unknown dose, though +0.11 V without the gate's silicon overlayer (Caraveo-Frescas et al., Applied Physics Letters, 2012). No measured shift was compared for Pr.", "limits": "There is no silicon channel, gate metal or fixed charge, and the layer was put at the interface by hand. The potentials have no explicit long-range electrostatics. PET-MAD's energies favour large dipoles more than r²SCAN's do, so it probably exaggerates differences between layers. The slab's free faces can set its gap. The melt's height is fixed by an assumed volume for each oxide, which the added thickness mostly repeats.", "note": "This is one small glass. Its step scatters from glass to glass by 0.6 to 1.2 V, depending on the layer, so only the mean of many is a prediction. A state's shares are of its weight inside VASP's PAW spheres, and another division would give other shares.", "caution": "Some of these results are doubtful; see the notes after them.", "zero_of_the_shifts": "The blank only adds HfO₂ to HfO₂, which should shift nothing, yet its vacuum step lies 0.26 ± 0.05 V from that of the stack with no layer, for an unknown cause. So the zero of these shifts is unsure by about that much, and those from the blank were mostly more negative than the measured ones.", "threshold_shift_of_all_cells_V": {"mean": -0.551, "standard_error": 0.065, "cells": 128, "mean_from_the_stack_with_no_layer": -0.287}, "r2SCAN": {"vacuum_step_hafnia_less_silica_eV": -1.487, "slab_gap_eV": 4.045, "highest_filled_state_shares": {"O": 0.93, "Si": 0.01, "Hf": 0.02, "Pr": 0.05, "Gd": 0.0}, "lowest_empty_state_shares": {"O": 0.15, "Si": 0.0, "Hf": 0.85, "Pr": 0.0, "Gd": 0.0}, "threshold_shift_V": 0.603, "largest_force_left_eV_per_angstrom": 0.15, "dopants": {"Gd": {"effective_coordination_number": 5.54, "oxygen_bond_angstrom": 2.274, "share_of_its_oxygens_on_Si": 0.25, "share_of_its_oxygens_on_Hf": 0.75}, "Pr": {"effective_coordination_number": 5.61, "oxygen_bond_angstrom": 2.419, "share_of_its_oxygens_on_Si": 0.43, "share_of_its_oxygens_on_Hf": 0.61}}, "Si_O_Si_bridges": 43, "oxygens_on_one_Si": 11, "O_O_bonds": 0}, "structure_from_the_learned_potentials": {"cell_angstrom": [10.5, 10.5, 30.0], "elements": "O Si O O O O Si O O O Si O O Si O O Si Si Si O O Si O O O Si Si O Si O O O Si O O Si Si O O Si O Si O Si O O O O Si Si O O Si O O Si O O Si O O O O O O O Si O O O Si O O O Hf O O O O O Hf O O Hf O O Hf O O O Hf O O O Hf O O O Hf O Hf O O O O O O O O O O O Hf O O Hf Hf Hf O O Hf O O Hf Hf Hf Hf Hf Hf Hf O O O Hf Hf Hf O O O O O O Hf O O O Pr O O Pr O Pr Pr Gd Pr Pr Gd O O O O O O O", "tags": "01001000101100110111010010110011010010011000100000010010000101110110111111221222111211221221211221211122211212222211212222212122211111112111121211111111111111111111", "positions_angstrom": [[7.891, 5.193, 6.636], [9.363, 1.835, 11.008], [6.822, 0.282, 8.366], [1.609, 0.13, 8.316], [2.24, 0.85, 10.397], [0.536, 1.276, 6.195], [8.693, 3.921, 7.3], [8.406, 7.182, 8.337], [8.484, 8.3, 12.293], [0.491, 7.145, 8.23], [8.691, 4.822, 10.339], [7.878, 1.925, 10.148], [2.058, 3.404, 5.686], [9.74, 7.282, 9.276], [9.679, 6.111, 10.392], [6.899, 8.772, 10.269], [4.563, 2.6, 8.575], [9.57, 9.329, 11.578], [2.097, 5.624, 11.99], [5.12, 4.55, 11.83], [5.439, 8.671, 8.069], [6.923, 8.448, 11.87], [3.94, 5.146, 5.547], [1.858, 6.798, 5.957], [2.305, 6.127, 10.423], [4.308, 0.776, 6.246], [5.787, 5.842, 11.136], [0.085, 1.938, 12.19], [6.03, 9.64, 9.22], [7.02, 7.79, 6.163], [3.291, 9.73, 12.05], [2.598, 4.044, 12.031], [7.302, 1.797, 8.632], [9.851, 8.7, 10.082], [4.41, 7.724, 5.802], [0.564, 7.515, 6.633], [6.49, 9.707, 15.654], [9.622, 7.086, 6.005], [4.414, 2.258, 5.497], [4.019, 3.344, 11.611], [1.44, 3.732, 17.398], [1.221, 1.483, 9.119], [6.127, 2.892, 8.672], [3.434, 6.524, 6.283], [3.02, 8.549, 9.675], [3.928, 3.719, 7.62], [5.436, 10.142, 5.889], [4.317, 1.161, 7.838], [8.194, 6.815, 6.757], [3.628, 3.622, 6.031], [8.135, 2.38, 7.348], [0.368, 9.347, 12.508], [0.884, 2.815, 6.615], [3.536, 6.479, 7.893], [10.251, 1.639, 9.648], [1.424, 10.497, 6.694], [8.848, 4.271, 8.861], [2.868, 0.084, 5.958], [5.616, 8.594, 6.452], [1.37, 1.262, 18.811], [0.703, 9.109, 6.376], [6.109, 7.05, 12.208], [0.603, 5.55, 12.641], [4.827, 10.371, 10.042], [10.112, 3.799, 6.527], [3.957, 2.886, 10.046], [3.365, 6.95, 9.465], [1.507, 2.741, 8.132], [4.83, 6.539, 10.057], [6.147, 9.592, 12.654], [3.287, 9.988, 10.465], [8.836, 0.292, 11.574], [8.96, 3.55, 16.907], [6.583, 0.884, 20.872], [10.083, 0.626, 22.973], [8.335, 10.01, 22.686], [10.142, 0.838, 20.852], [6.583, 9.688, 24.498], [8.334, 7.286, 22.494], [8.331, 2.037, 22.487], [10.248, 5.042, 17.413], [6.577, 2.311, 16.375], [2.182, 9.164, 14.563], [4.832, 8.54, 24.075], [9.786, 8.203, 19.716], [10.428, 5.922, 15.721], [1.332, 8.542, 24.079], [1.331, 4.764, 22.689], [4.918, 0.993, 18.711], [4.832, 10.011, 22.684], [8.332, 3.287, 24.073], [3.058, 6.443, 20.747], [8.333, 4.761, 22.687], [2.826, 6.657, 13.02], [8.387, 6.823, 20.18], [3.084, 1.995, 24.442], [3.087, 7.246, 24.451], [3.055, 2.061, 15.427], [6.582, 5.875, 22.978], [4.679, 5.9, 18.677], [1.147, 2.375, 20.443], [1.702, 8.994, 19.434], [4.83, 4.763, 22.688], [6.579, 7.247, 24.446], [6.581, 1.995, 24.441], [1.296, 6.065, 18.57], [10.198, 0.629, 16.837], [4.828, 7.288, 22.491], [3.018, 1.004, 20.831], [4.83, 2.037, 22.487], [10.079, 1.994, 24.446], [1.332, 10.012, 22.686], [3.082, 0.626, 22.972], [1.329, 7.29, 22.497], [4.37, 2.109, 12.564], [8.393, 2.072, 20.328], [8.334, 8.54, 24.077], [2.958, 4.786, 18.484], [3.081, 9.688, 24.499], [1.329, 2.039, 22.489], [4.831, 3.287, 24.073], [10.084, 9.686, 24.502], [10.08, 7.244, 24.455], [1.142, 7.223, 20.261], [10.082, 5.877, 22.981], [1.451, 1.799, 16.671], [1.33, 3.29, 24.075], [6.584, 0.624, 22.971], [3.081, 5.878, 22.98], [6.43, 10.094, 19.209], [10.129, 5.995, 20.918], [6.555, 5.942, 20.861], [8.276, 2.621, 14.076], [4.981, 7.129, 20.256], [3.105, 10.385, 19.145], [8.699, 1.78, 15.868], [6.581, 4.436, 24.5], [4.537, 9.017, 19.625], [7.789, 0.04, 15.077], [2.679, 3.71, 20.08], [0.285, 2.267, 15.028], [10.082, 4.435, 24.503], [4.62, 1.55, 16.608], [3.08, 4.436, 24.503], [5.226, 0.19, 15.078], [9.977, 3.277, 19.929], [4.906, 2.715, 20.32], [8.237, 0.61, 18.941], [6.92, 8.241, 19.832], [0.695, 7.572, 14.099], [9.11, 3.638, 11.377], [6.734, 4.378, 17.561], [6.513, 1.287, 13.184], [10.23, 10.167, 18.869], [1.909, 0.704, 13.236], [4.271, 8.405, 13.818], [10.14, 3.652, 13.456], [6.16, 8.219, 15.188], [8.606, 5.845, 18.426], [4.304, 3.419, 17.686], [7.196, 5.353, 10.566], [7.022, 3.306, 19.511], [6.433, 9.85, 17.256], [2.982, 0.331, 17.188]]}, "structure_after_r2SCAN": {"cell_angstrom": [10.5, 10.5, 30.0], "elements": "O Si O O O O Si O O O Si O O Si O O Si Si Si O O Si O O O Si Si O Si O O O Si O O Si Si O O Si O Si O Si O O O O Si Si O O Si O O Si O O Si O O O O O O O Si O O O Si O O O Hf O O O O O Hf O O Hf O O Hf O O O Hf O O O Hf O O O Hf O Hf O O O O O O O O O O O Hf O O Hf Hf Hf O O Hf O O Hf Hf Hf Hf Hf Hf Hf O O O Hf Hf Hf O O O O O O Hf O O O Pr O O Pr O Pr Pr Gd Pr Pr Gd O O O O O O O", "tags": "01001000101100110111010010110011010010011000100000010010000101110110111111221222111211221221211221211122211212222211212222212122211111112111121211111111111111111111", "positions_angstrom": [[7.891, 5.193, 6.636], [9.37, 1.843, 11.006], [6.822, 0.282, 8.366], [1.609, 0.13, 8.316], [2.237, 0.85, 10.393], [0.536, 1.276, 6.195], [8.693, 3.921, 7.3], [8.406, 7.182, 8.337], [8.455, 8.289, 12.279], [0.491, 7.145, 8.23], [8.692, 4.822, 10.333], [7.87, 1.922, 10.154], [2.058, 3.404, 5.686], [9.74, 7.282, 9.276], [9.671, 6.115, 10.387], [6.899, 8.752, 10.247], [4.563, 2.6, 8.575], [9.541, 9.321, 11.571], [2.097, 5.615, 11.938], [5.109, 4.53, 11.816], [5.439, 8.671, 8.069], [6.897, 8.427, 11.849], [3.94, 5.146, 5.547], [1.858, 6.798, 5.957], [2.304, 6.124, 10.386], [4.308, 0.776, 6.246], [5.779, 5.82, 11.118], [0.108, 1.952, 12.154], [6.03, 9.64, 9.22], [7.02, 7.79, 6.163], [3.266, 9.702, 12.012], [2.582, 4.038, 12.003], [7.302, 1.797, 8.632], [9.848, 8.704, 10.077], [4.41, 7.724, 5.802], [0.564, 7.515, 6.633], [6.537, 9.512, 15.458], [9.622, 7.086, 6.005], [4.414, 2.258, 5.497], [4.003, 3.33, 11.603], [1.403, 3.548, 17.253], [1.221, 1.483, 9.119], [6.127, 2.892, 8.672], [3.434, 6.524, 6.283], [3.025, 8.55, 9.638], [3.928, 3.719, 7.62], [5.436, 10.142, 5.889], [4.317, 1.161, 7.838], [8.194, 6.815, 6.757], [3.628, 3.622, 6.031], [8.135, 2.38, 7.348], [0.334, 9.308, 12.516], [0.884, 2.815, 6.615], [3.536, 6.479, 7.893], [10.242, 1.628, 9.63], [1.424, 10.497, 6.694], [8.848, 4.271, 8.861], [2.868, 0.084, 5.958], [5.616, 8.594, 6.452], [1.327, 1.039, 18.554], [0.703, 9.109, 6.376], [6.088, 7.029, 12.187], [0.596, 5.596, 12.551], [4.822, 10.378, 10.028], [10.112, 3.799, 6.527], [3.945, 2.873, 10.04], [3.37, 6.951, 9.447], [1.507, 2.741, 8.132], [4.83, 6.521, 10.037], [6.086, 9.586, 12.57], [3.282, 9.986, 10.434], [8.841, 0.295, 11.575], [8.879, 3.318, 16.781], [6.541, 0.674, 20.572], [10.032, 0.422, 22.647], [8.284, 9.806, 22.36], [10.082, 0.662, 20.556], [6.532, 9.484, 24.172], [8.283, 7.083, 22.168], [8.28, 1.833, 22.16], [10.176, 4.8, 17.212], [6.461, 2.193, 16.055], [2.181, 9.101, 14.532], [4.781, 8.337, 23.749], [9.746, 7.958, 19.421], [10.345, 5.554, 15.452], [1.281, 8.338, 23.753], [1.28, 4.56, 22.362], [4.922, 0.728, 18.355], [4.781, 9.807, 22.357], [8.281, 3.084, 23.746], [3.013, 6.186, 20.378], [8.282, 4.558, 22.36], [2.829, 6.627, 12.988], [8.329, 6.615, 19.898], [3.033, 1.791, 24.116], [3.036, 7.043, 24.125], [2.958, 1.918, 15.192], [6.532, 5.672, 22.651], [4.666, 5.738, 18.346], [1.102, 2.178, 20.143], [1.672, 8.785, 19.201], [4.779, 4.559, 22.361], [6.528, 7.044, 24.12], [6.53, 1.792, 24.114], [1.231, 5.886, 18.288], [10.157, 0.454, 16.598], [4.778, 7.084, 22.165], [2.991, 0.76, 20.517], [4.779, 1.833, 22.16], [10.028, 1.79, 24.119], [1.281, 9.808, 22.36], [3.031, 0.422, 22.645], [1.278, 7.086, 22.17], [4.342, 2.091, 12.554], [8.34, 1.909, 20.034], [8.283, 8.336, 23.751], [2.905, 4.649, 18.32], [3.03, 9.484, 24.173], [1.278, 1.835, 22.163], [4.78, 3.084, 23.746], [10.033, 9.483, 24.176], [10.029, 7.041, 24.128], [1.074, 7.024, 19.973], [10.031, 5.674, 22.654], [1.396, 1.636, 16.488], [1.28, 3.086, 23.748], [6.533, 0.421, 22.645], [3.03, 5.674, 22.653], [6.414, 9.872, 18.934], [10.07, 5.78, 20.613], [6.501, 5.734, 20.552], [8.255, 2.555, 13.929], [4.959, 6.94, 19.948], [3.062, 10.147, 18.842], [8.69, 1.629, 15.657], [6.53, 4.232, 24.174], [4.514, 8.805, 19.296], [7.766, -0.06, 14.864], [2.656, 3.488, 19.861], [0.224, 2.137, 14.899], [10.031, 4.231, 24.176], [4.536, 1.438, 16.361], [3.029, 4.232, 24.176], [5.208, -0.018, 15.02], [9.942, 3.079, 19.62], [4.838, 2.422, 19.97], [8.174, 0.49, 18.645], [6.873, 8.036, 19.607], [0.701, 7.513, 14.01], [9.115, 3.634, 11.359], [6.652, 4.199, 17.346], [6.468, 1.257, 13.132], [10.15, 9.953, 18.593], [1.862, 0.668, 13.156], [4.232, 8.382, 13.708], [10.126, 3.716, 13.463], [6.215, 8.052, 14.919], [8.512, 5.651, 18.139], [4.242, 3.238, 17.526], [7.194, 5.34, 10.563], [6.944, 3.124, 19.292], [6.661, 9.478, 17.057], [2.917, 0.19, 16.933]]}, "notes_on_the_results": {"known_limit": "Where our DFT code holds a lanthanide's 4f shell in the core, it uses pslibrary's PAW files with an added f projector. That projector was set by agreement with VASP, so a repeat in VASP isn't wholly independent. "}, "run_times": ["melt and quench of 2 cells with the learned potential PET-MAD, 64 runs (164 atoms): 1,934 to 5,823 s each on 4 vCPUs (AMD EPYC, Intel Xeon).", "r²SCAN relaxation in VASP, 128 runs (164 atoms): 898 to 4,539 s each on 16 vCPUs (AMD EPYC, Intel Xeon).", "HSE06 single point in VASP, 4 runs (164 atoms): 1,324 to 2,390 s each on 16 vCPUs (AMD EPYC, Intel Xeon)."]}